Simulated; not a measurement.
{"formula": "SrHfO3", "space_group": "Pnma", "property": "relaxed structure and ground state", "method": {"name": "r²SCANh", "program": "dft", "in_general": "The crystal is relaxed with density functional theory in a plane-wave PAW code, using r²SCANh, a hybrid of r²SCAN with a tenth of exact exchange, with spin. DFT starts from a learned potential's guess (PET-MAD or PET-OMat) where that lies near the starting structure, and from the starting structure too where the guess goes far. A few collinear magnetic orders are tried wherever a moment survives, and the relaxation keeps the starting symmetry unless such an order lowers it. All this is at 0 K, for perfectly ordered crystals, without zero-point energy, spin–orbit coupling, a Hubbard U or long-range dispersion forces. Here r²SCAN relaxes each crystal first and searches its magnetic orders. r²SCANh then relaxes it again on a coarser k-mesh, and its energy is corrected to the usual mesh by the change that r²SCAN shows between the two. That leaves an error of about 2 meV per atom in an insulator, and up to 20 in a metal. Where both functionals give a crystal no moments and a gap of over 0.15 eV, and r²SCAN shows that the coarser mesh displaces its structure, that is corrected in the same way."}, "structure": {"cell": {"a": 5.787, "b": 8.153, "c": 5.758}, "sites": [["Sr", "4c", 0.0263, 0.25, 0.4946], ["Hf", "4a", 0, 0, 0], ["O", "4c", 0.4848, 0.25, 0.569], ["O", "8d", 0.2172, 0.5361, 0.7171]], "relaxed_in": "r²SCANh", "starting_structure": "a calculated one from the Materials Project", "before_relaxation": {"space_group": "Pnma", "cell": {"a": 5.777, "b": 8.141, "c": 5.761}, "sites": [["Sr", "4c", 0.0244, 0.25, 0.4948], ["Hf", "4a", 0, 0, 0], ["O", "4c", 0.4866, 0.25, 0.5663], ["O", "8d", 0.2193, 0.5348, 0.7193]]}}, "values": {"volume_Å3_per_atom": 13.58, "density_g_per_cm3": 7.68, "formation_energy_eV_per_atom": -3.669, "band_gap_eV": 5.67, "least_direct_gap_eV": 5.67, "magnetic_order": "none"}, "notes_on_the_results": {"notes": ["Relaxed SrHfO₃: space group Pnma, 20 atoms in the primitive cell, 13.58 Å³ per atom, 7.68 g/cm³", "Neighbours: Sr has 10 O at 2.52 to 3.25 Å [2 more O at 3.38 Å]. Hf has 6 O at 2.08 Å [HfO₆ octahedron]. O1 has 2 Hf at 2.08 Å (157° apart) and 4 Sr (2 at 2.52 to 2.69 and 2 at 3.16 to 3.25 Å). O2 has 2 Hf at 2.08 Å (158° apart) and 3 Sr (1 at 2.55, 1 at 2.79 and 1 at 2.88 Å). The shortest Sr–Hf distance is 3.42 Å.", "Formation energy: −3.669 eV per atom, from fcc Sr (space group Fm-3m, ferromagnetic in the lowest state that our search found in r²SCANh, unlike the real metal; the moments lower it by about 15 meV per atom), hcp Hf (space group P6_3/mmc) and O₂ molecules.", "Magnetism: no moments.", "r²SCAN had relaxed the crystal to 13.65 Å³ per atom.", "Band gap (r²SCANh): 5.67 eV, direct, at Γ. On this structure r²SCAN's gap is 4.79 eV, and direct."]}, "run_times": {"this_calculation": ["r²SCAN single point, 4 runs (20 atoms): from 6 s (18 k-points) to 16 s (150 k-points) on 4 vCPUs (AMD EPYC), summing to 51 s.", "r²SCAN relaxation (20 atoms, 36 k-points, 4 steps): 44 s on 4 vCPUs (Intel Xeon).", "r²SCANh relaxation (20 atoms, 18 k-points, 4 steps): 40 s on 16 vCPUs (Intel Xeon).", "r²SCAN single point with band energies (20 atoms, 36 k-points, bands at 72 k-points): 13 s on 16 vCPUs (Intel Xeon).", "r²SCAN single point with band energies (20 atoms, 36 k-points, bands at 11 k-points): 12 s on 4 vCPUs (AMD EPYC).", "r²SCANh single point with band energies (20 atoms, 24 k-points, bands at 2 k-points): 24 s on 16 vCPUs (Intel Xeon).", "Together these used 28 vCPU-minutes."]}}